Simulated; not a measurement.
{"formula": "CrTiWO6", "space_group": "P4_2nm", "property": "piezoelectric response", "method": {"name": "r²SCAN+U (U = 1 eV on Cr, 1.4 eV on Ti and 3 eV on W), from the Berry phases and stresses of strained cells, the Born charges and the vibrations at Γ, at 0 K, with those charges from Berry phases, and with the electronic permittivity in HSE06, in its magnetic order", "program": "dft", "known_error": "In our tests of r²SCAN on three crystals like wurtzite, d₃₃ was 2 to 20% from the measured one, and a soft crystal's coefficients, or those whose electrons' and atoms' parts largely cancel, can be much further off; none of those tests was on a magnet."}, "notes": ["Perturbation theory here doesn't take r²SCAN with spin, so the electronic permittivity, on which k² and g rest in part, is HSE06's. In our tests HSE06's electronic permittivity was 5% below the measured one in MnO, and 7 to 25% below PBEsol+U's in four oxides.", "The coefficients are the independent ones of one domain, in Voigt's notation, with x along a and y in the plane of a and b. e is for a held strain, and d for a free crystal. Both change sign in the inverted crystal.", "The values leave out spin–orbit coupling.", "The remaining notes are on the crystal's structure and ground state.", "The gap in r²SCAN+U may be too narrow, but a U on Mo or W can also open a gap in a crystal that is really a metal.", "The magnetic orders were compared without spin–orbit coupling, which is strong on W, and can change which is lowest.", "r²SCAN+U can choose the wrong magnetic order, or give one to a crystal that really has none."], "caution": "Some of these results are doubtful; see the notes after them.", "values": {"largest_longitudinal_e_C_per_m2": 0.6, "largest_longitudinal_d_pC_per_N": 1.1, "largest_shear_d_pC_per_N": 1.4, "size_of_hydrostatic_d_pC_per_N": 1.9, "largest_longitudinal_g_mV_m_per_N": 3.7, "largest_thickness_coupling_k2_percent": 0.3, "largest_shear_thickness_coupling_k2_percent": 0.1, "largest_clamped_film_e31f_C_per_m2": 0.15, "largest_harvesting_figure_GPa": 0.08, "e_C_per_m2": {"e15": 0.18, "e31": 0.4, "e33": 0.6}, "d_pC_per_N": {"d15": 1.4, "d31": 0.4, "d33": 1.1}, "elastic_constants_GPa": {"C11": 318, "C12": 213, "C13": 175, "C33": 433, "C44": 128, "C66": 230}}, "structure": {"cell": {"a": 4.573, "c": 9.117}, "sites": [["Cr", "2a", 0, 0, 0], ["Ti", "2a", 0, 0, 0.3384], ["W", "2a", 0, 0, 0.6665], ["O", "4c", 0.196, 0.196, 0.4956], ["O", "4c", 0.1961, 0.1961, 0.833], ["O", "4c", 0.2016, 0.2016, 0.167]], "relaxed_in": "r²SCAN+U (U = 1 eV on Cr, 1.4 eV on Ti and 3 eV on W)", "starting_structure": "a calculated one from the Alexandria database"}, "ground_state": {"method": "r²SCAN+U", "program": "dft", "energy_above_hull_meV_per_atom": 6, "magnetic_order": "ferromagnetic"}, "notes_on_the_results": {"notes": ["The longitudinal e is largest in size along c, at +0.60 C/m². Of that, −0.21 comes from the electrons with the atoms held, and +0.81 from the atoms' shifts, to which the vibration at 284 cm⁻¹ (48% O, 29% W and 15% Cr, by kinetic energy) gives +0.84.", "A plate's most nearly longitudinal thickness vibration has a coupling k² of up to 0.3%, with the plate's normal along c. Along it, the static permittivity with the cell held is 32.5, and the stiffness against stretching is 433 GPa. A shear thickness vibration's k² is up to 0.1%, with the normal along any direction normal to c. Its motion is along (x, y, z) = (0.00, 0.00, 1.00) if the normal lies along x, with an e of 0.18 C/m² in size and a stiffness at zero field of 128 GPa. The static permittivity along that normal is 35.9.", "In a film that its substrate holds in the plane, the transverse coefficient e₃₁,f, which is the charge on its faces for a stretch in the plane, is up to 0.15 C/m² in size, with the film's normal along (x, y, z) = (0.17, 0.17, 0.97). With that normal, e₃₁,f is +0.15 C/m² for a stretch along (x, y, z) = (0.71, −0.71, 0.00), against +0.13 for one across that. Of the +0.15, +0.16 comes from the electrons with the atoms held, and −0.01 from the atoms' shifts. The harvesting figure e₃₁,f²/ε is up to 0.08 GPa, with the normal along (x, y, z) = (0.15, 0.15, 0.98), where the film's relative permittivity is 32.8.", "In size, the largest longitudinal d is 1.1 pC/N, along any direction 25° from c. The largest voltage coefficient g of a plate with electrodes on its faces, which is d over the free crystal's permittivity, both along its normal, is 3.7 mV m/N, along any direction 17° from c. The largest shear coefficient of any cut is 1.4 pC/N in size, with the field along any direction normal to c, and the shear in a plane that contains the field. The hydrostatic coefficient, which is the polarisation that an equal pressure on all sides gives, is 1.9 pC/N in size. For a field along the polar axis, in whichever sense gives the larger result, the least of the three principal strain coefficients is 0.4 pC/N. That is no further from zero than its error of 0.8 pC/N, so its sign isn't settled.", "For comparison, the crystal was relaxed again and calculated wholly in PBEsol, with a U of 2.8 eV on Cr and 6.2 eV on W. Its volume there is 0.5% smaller. Its gap on the k-mesh is then 1.48 eV. That gives a largest longitudinal e of 0.91 C/m² and d of 2.3 pC/N. That relaxation, and any run in PBEsol with phonons or Berry phases, count in this record's times, but not in its values."]}, "run_times": {"this_property": ["r²SCAN+U finite-difference Γ-point phonons with their ground state (18 atoms, 128 k-points, spin-polarised): 4.6 min on 16 vCPUs (AMD EPYC).", "r²SCAN+U single point with Berry-phase polarisation, 26 runs (18 atoms, spin-polarised): from 17 s to 73 s (both of those: 256 k-points) on 16 vCPUs (AMD EPYC), summing to 16 min.", "r²SCAN+U single point with Berry-phase polarisation (18 atoms, 196 k-points, spin-polarised): 41 s on 4 vCPUs (AMD EPYC).", "HSE06 single point (18 atoms, 75 k-points, spin-polarised): 2.4 min on 16 vCPUs (AMD EPYC).", "HSE06 DFPT permittivity and Born charges with their ground state (18 atoms, 75 k-points, further k-points of its own for the field's response, spin-polarised): 5.4 min on 32 vCPUs (AMD EPYC).", "PBEsol+U single point, 5 runs (18 atoms, spin-polarised): from 7 s (32 k-points, light settings) to 29 s (192 k-points) on 4 vCPUs (Intel Xeon), summing to 68 s.", "PBEsol+U search for the lowest filling of the orbitals, 2 runs (18 atoms, 18 k-points, spin-polarised, light settings): 7 to 37 s each on 4 vCPUs (Intel Xeon).", "PBEsol+U relaxation (18 atoms, 75 k-points, spin-polarised, 7 steps): 40 s on 4 vCPUs (AMD EPYC).", "PBEsol+U single point with band energies, 2 runs (18 atoms, 192 k-points, spin-polarised): 16 s (bands at 35 k-points) and 19 s (bands at 60 k-points) on 16 vCPUs (AMD EPYC).", "PBEsol+U single point with band energies (18 atoms, 192 k-points, bands at 7 k-points, spin-polarised): 30 s on 4 vCPUs (Intel Xeon).", "PBEsol+U DFPT Γ-point phonons, permittivity and Born charges with their ground state (18 atoms, 72 k-points, further k-points of its own for the field's response, spin-polarised): 80 s on 16 vCPUs (AMD EPYC).", "PBEsol+U single point with Berry-phase polarisation, 2 runs (18 atoms, 256 k-points, spin-polarised): 43 to 65 s each on 4 vCPUs (AMD EPYC).", "PBEsol+U single point with Berry-phase polarisation, 3 runs (18 atoms, 256 k-points, spin-polarised): 22 to 31 s each on 16 vCPUs (AMD EPYC), summing to 83 s.", "Together these used 10 vCPU-hours."]}}